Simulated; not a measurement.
{"formula": "Ca3PdGe3", "space_group": "Cmcm", "property": "electric field gradients and quadrupole couplings", "method": {"name": "r²SCAN", "program": "our DFT code", "known_error": "In our tests on 74 crystals, 83 quadrupole couplings of various elements lay typically 10% from the measured ones, and within 25% four times in five, though small ones can be far off."}, "notes": ["The gradients are for atoms at rest. Vzz is the tensor's principal value of largest size. A coupling is the size of eQVzz/h, for the isotope's tabulated quadrupole moment Q (Stone, IAEA, INDC(NDS)-0833, 2021). A site's number counts its element's sites in the structure's order.", "The gradient at Pd is what is left of large parts that cancel. In our repeats of gradients over 0.3 × 10²¹ V/m² that passed our other checks, our DFT code's and VASP's sizes differed by over a quarter at 3 of 36 sites of Pd and 12 of 55 of Pt."], "caution": "Some of these results are doubtful; see the notes after them.", "structure": {"cell": {"a": 4.264, "b": 10.749, "c": 13.718}, "sites": [["Ca", "4c", 0, 0.0004, 0.25], ["Ca", "8f", 0, 0.2847, 0.1019], ["Pd", "4a", 0, 0, 0], ["Ge", "4c", 0, 0.7104, 0.25], ["Ge", "8f", 0, 0.4295, 0.5943]], "relaxed_in": "r²SCAN", "starting_structure": "a calculated one from the Alexandria database"}, "values": {"sites": {"Ca1": {"Vzz_1e21_V_per_m2": 0.09, "asymmetry": 0.1, "Vzz_axis": "along c (towards a neighbouring Pd)", "isotope": "43Ca", "quadrupole_coupling_size_MHz": 0.085, "highest_NQR_line_MHz": 0.018}, "Ca2": {"Vzz_1e21_V_per_m2": -1.38, "asymmetry": 0.46, "Vzz_axis": "at 55° to its shortest bond (to Ge)", "isotope": "43Ca", "quadrupole_coupling_size_MHz": 1.36, "highest_NQR_line_MHz": 0.286}, "Pd": {"Vzz_1e21_V_per_m2": 4.84, "asymmetry": 0.45, "isotope": "105Pd", "quadrupole_coupling_size_MHz": 77.3, "highest_NQR_line_MHz": 22.4}, "Ge1": {"Vzz_1e21_V_per_m2": -11.9, "asymmetry": 0.87, "isotope": "73Ge", "quadrupole_coupling_size_MHz": 56.4, "highest_NQR_line_MHz": 8.79}, "Ge2": {"Vzz_1e21_V_per_m2": 12.4, "asymmetry": 0.75, "isotope": "73Ge", "quadrupole_coupling_size_MHz": 58.6, "highest_NQR_line_MHz": 9.3}}}, "ground_state": {"method": "r²SCAN", "program": "our DFT code", "energy_above_hull_meV_per_atom": 40, "magnetic_order": "none"}, "notes_on_the_results": {"notes": ["At Ca1, a coarser mesh of k-points changes the gradient by 8%.", "At Pd, Ge1 and Ge2, a coarser mesh of k-points may change the gradient by up to a quarter, or by 0.04 × 10²¹ V/m² where it is small.", "Where the asymmetry is near 1, Vzz's sign and axis say little."]}, "run_times": {"this_property": ["Our DFT code, r²SCAN single point with electric field gradients, 2 runs (14 atoms): 13 s (288 k-points) and 25 s (648 k-points) on 16 vCPUs (AMD EPYC)."]}}